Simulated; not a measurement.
{"formula": "AlSnO3", "space_group": "P-31m", "property": "electric field gradients and quadrupole couplings", "method": {"name": "r²SCAN", "program": "dft", "known_error": "In our tests on 74 crystals, 83 quadrupole couplings of various elements lay typically 10% from the measured ones, and within 25% four times in five, though small ones can be far off."}, "notes": ["The gradients are for atoms at rest. Vzz is the tensor's principal value of largest size. A coupling is the size of eQVzz/h, for the isotope's tabulated quadrupole moment Q (Stone, IAEA, INDC(NDS)-0833, 2021).", "Spin–orbit coupling is left out, which can move the gradients at and beside Sn. In our tests it moved some heavy elements' by next to nothing, and Bi's in Bi₂Se₃ by over half.", "The remaining notes are on the crystal's structure and ground state.", "The gap in r²SCAN is typically 20 to 30% too narrow, by our tests."], "structure": {"cell": {"a": 4.969, "c": 6.459}, "sites": [["Al", "2c", "1/3", "2/3", 0], ["Sn", "2e", 0, 0, 0.2839], ["O", "6k", 0.3636, 0, 0.161]], "relaxed_in": "r²SCAN", "starting_structure": "a calculated one from the Alexandria database"}, "values": {"sites": {"Al": {"Vzz_1e21_V_per_m2": 0.32, "asymmetry": 0.0, "Vzz_axis": "along c", "isotope": "27Al", "quadrupole_coupling_size_MHz": 1.15, "highest_NQR_line_MHz": 0.344}, "Sn": {"Vzz_1e21_V_per_m2": -8.82, "asymmetry": 0.0}, "O": {"Vzz_1e21_V_per_m2": 8.83, "asymmetry": 0.46, "isotope": "17O", "quadrupole_coupling_size_MHz": 5.46, "highest_NQR_line_MHz": 1.58}}}, "ground_state": {"method": "r²SCAN", "program": "dft", "energy_above_hull_meV_per_atom": 122, "magnetic_order": "none"}, "notes_on_the_results": {"notes": ["By Löwdin's projections, Al's p orbital along the axis of Vzz holds 0.42 electrons, and the two across it 0.42 each on average. These counts move charge from anions to cations, so they compare only between sites with like neighbours, and to about 0.03 electron. In our tests an imbalance of under 0.2 electron followed the gradient poorly."]}, "run_times": {"this_property": ["r²SCAN single point with electric field gradients (10 atoms, 294 k-points): 7 s on 4 vCPUs (AMD EPYC).", "r²SCAN single point (10 atoms, 294 k-points): 7 s on 4 vCPUs (AMD EPYC).", "Together these used 56 vCPU-seconds."]}}